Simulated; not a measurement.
{"formula": "Bi3GaO6", "space_group": "Cmc2_1", "property": "electronic permittivity and Born charges", "method": {"name": "HSE06 perturbation theory, with the ions held, on the structure from r²SCAN", "program": "dft", "known_error": "In our tests of HSE06 on 19 crystals without moments, the electronic permittivity was typically 2% from the measured one, and at worst 35% too low."}, "notes": ["Those differ slightly, which adds to the error of any difference between the runs, and can by itself fail a check.", "The indices and the reflectance, at normal incidence, hold well below the gap and above the vibrations, and the polarisability is by Clausius and Mossotti's relation. A single permittivity is a mean over directions, and the single index and the reflectance follow from the mean electronic permittivity. The principal indices are listed lowest first, and the birefringence is their spread.", "Tensors have x along a and y in the plane of a and b, and a Born tensor is that of the atom at its site's listed position, with a row for each direction of the field. An element's sites are numbered in the structure's order.", "The values leave out spin–orbit coupling.", "The remaining notes are on the crystal's structure and ground state.", "With spin–orbit coupling a gap in r²SCAN is usually too narrow, so it needn't be nearer the real one than the gap without."], "caution": "Some of these results are doubtful; see the notes after them.", "structure": {"cell": {"a": 9.516, "b": 11.87, "c": 5.447}, "sites": [["Bi", "4a", 0, 0.1005, 0], ["Bi", "8b", 0.1917, 0.3828, -0.0135], ["Ga", "4a", 0, 0.3047, 0.5409], ["O", "4a", 0, 0.276, 0.2131], ["O", "4a", 0, 0.4395, 0.7151], ["O", "8b", 0.1494, 0.0334, 0.2598], ["O", "8b", 0.1634, 0.2492, 0.6943]], "relaxed_in": "r²SCAN", "starting_structure": "a calculated one from the Alexandria database"}, "values": {"electronic_permittivity": 5.27, "refractive_index": 2.3, "principal_refractive_indices": [2.262, 2.29, 2.335], "birefringence": 0.073, "reflectance_below_the_gap": 0.155, "electronic_polarisability_Å3_per_formula_unit": 21.6, "electronic_permittivity_tensor": [[5.45, 0, 0], [0, 5.11, 0], [0, 0, 5.24]], "born_charges_e": [{"site": "Bi1", "mean": 4.32, "tensor": [[4.19, 0, 0], [0, 4.39, 0.52], [0, 0.02, 4.38]]}, {"site": "Bi2", "mean": 4.69, "tensor": [[5.29, 0.48, 0.14], [0.55, 4.46, -0.34], [0.48, -0.39, 4.32]]}, {"site": "Ga", "mean": 2.74, "tensor": [[2.72, 0, 0], [0, 2.01, 0.19], [0, 0.23, 3.49]]}, {"site": "O1", "mean": -2.72, "tensor": [[-2.43, 0, 0], [0, -2.76, -0.33], [0, 0.01, -2.97]]}, {"site": "O2", "mean": -2.76, "tensor": [[-3.35, 0, 0], [0, -2.42, 0.53], [0, 0.26, -2.5]]}, {"site": "O3", "mean": -2.85, "tensor": [[-3.42, -0.32, -1.32], [-0.52, -2.27, -0.12], [-0.65, 0.16, -2.85]]}, {"site": "O4", "mean": -2.63, "tensor": [[-2.43, 0.53, 0.3], [0.37, -2.8, -0.98], [0.36, -0.95, -2.66]]}]}, "ground_state": {"method": "r²SCAN", "program": "dft", "energy_above_hull_meV_per_atom": 58, "magnetic_order": "none"}, "notes_on_the_results": {"notes": ["The field's k-mesh was a little too coarse. So HSE06's response is corrected by two thirds of the change that r²SCAN shows from that mesh to a converged one, since HSE06's electronic permittivity changed by about that share in our tests. Uncorrected, the mean electronic permittivity is 5.09.", "The structure's stability wasn't tested in HSE06. In r²SCAN a vibration at Γ is imaginary, at 93i cm⁻¹.", "The remaining notes are on the crystal's structure and ground state.", "Without spin–orbit coupling, a wide gap in r²SCAN of an oxide of Bi is typically within about 10% of the measured edge of absorption."]}, "run_times": {"this_property": ["HSE06 single point (20 atoms, 8 k-points): 23 s on 16 vCPUs (AMD EPYC).", "HSE06 DFPT permittivity and Born charges with their ground state (20 atoms, 8 k-points): 7.6 min on 16 vCPUs (AMD EPYC).", "r²SCAN DFPT permittivity and Born charges with their ground state (20 atoms, 8 k-points): 2.6 min on 4 vCPUs (AMD EPYC).", "r²SCAN DFPT permittivity and Born charges with their ground state (20 atoms, 32 k-points, further k-points of its own for the field's response): 92 s on 4 vCPUs (Intel Xeon 6975P-C).", "Together these used 2.4 vCPU-hours."]}}